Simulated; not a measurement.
{"formula": "Ba2CoPdN", "space_group": "P4/mmm", "property": "relaxed structure and formation energy", "method": {"name": "r²SCAN", "program": "dft", "known_error": "On magnetic metals in our tests, it missed measured formation enthalpies by 0.08 eV per atom and volumes by 2% on average. Its competing phases and elements may have used any of our builds. Put on one zero, their energies agreed within 0.13 meV per atom in nine of ten, but about one magnetic run in fifty ended in another state."}, "notes": ["A learned potential took the relaxation's first steps, and DFT finished it. No distortion of lower symmetry was looked for, except any that an order of spins or orbitals brings, so the crystal may be unstable against one.", "The hull is built from a list of measured and predicted phases of these elements, in the same method. Most of those were relaxed by a learned potential and then loosely by DFT, which in a few left the potential's cell as it was.", "In our tests the cohesive energies of 22 transition metals missed by 0.4 eV per atom on average, and a compound carries its elements' errors in proportion.", "The states at the Fermi level are averaged over about 0.1 eV.", "Our list of phases has no other structure of this formula, so none was compared.", "r²SCAN can give a metal moments that are too large, or that the real one lacks, and can choose the wrong order."], "values": {"formation_energy_eV_per_atom": -0.507, "energy_above_hull_meV_per_atom": 60, "cohesive_energy_eV_per_atom": 4.04, "band_gap_eV": 0.0, "states_at_fermi_level_per_eV_per_atom": 0.29, "unenhanced_sommerfeld_coefficient_mJ_per_K2_per_mol_of_atoms": 0.67, "density_g_per_cm3": 6.47, "volume_Å3_per_atom": 23.29, "magnetic_order": "antiferromagnetic", "kind_of_order_is_decided_in_this_method": true, "net_moment_μB_per_formula_unit": 0.0, "dimensions_of_bonding": 3, "is_polar": false, "nearest_neighbours_Å": {"Co–N": 1.78, "Ba–N": 2.86, "Ba–Pd": 3.37}, "neighbours": {"Ba": "2 N at 2.86 Å (180° apart), 4 Co at 3.37 Å and 4 Pd at 3.37 Å", "Co": "2 N at 1.78 Å (180° apart) and 8 Ba at 3.37 Å", "Pd": "8 Ba at 3.37 Å and 2 Pd at 3.56 Å", "N": "2 Co at 1.78 Å (180° apart) and 4 Ba at 2.86 Å [NCo₂Ba₄ octahedron]"}, "shortest_distances_of_other_pairs_Å": {"Ba–Ba": 3.56, "Co–Co": 3.56}, "lowest_mixture_of_other_formulas": [{"formula": "BaCoN", "space_group": "Pnma", "share_of_atoms": 0.6, "formation_energy_eV_per_atom": -0.553, "structure_is_from": "the Materials Project"}, {"formula": "BaPd", "space_group": "P6_3/mmc", "share_of_atoms": 0.4, "formation_energy_eV_per_atom": -0.589, "structure_is_from": "the Materials Project"}], "energy_above_that_mixture_meV_per_atom": 60}, "structure": {"cell": {"a": 5.721, "c": 3.559}, "sites": [["Ba", "2e", 0, 0.5, 0.5], ["Co", "1a", 0, 0, 0], ["Pd", "1c", 0.5, 0.5, 0], ["N", "1b", 0, 0, 0.5]], "relaxed_in": "r²SCAN", "before_relaxation": {"source": "a calculated one from the Alexandria database", "space_group": "P4/mmm", "cell": {"a": 5.787, "c": 3.542}, "sites": [["Ba", "2e", 0, 0.5, 0.5], ["Co", "1a", 0, 0, 0], ["Pd", "1c", 0.5, 0.5, 0], ["N", "1b", 0, 0, 0.5]]}}, "notes_on_the_results": {"notes": ["The formation energy is relative to bcc Ba, ferromagnetic fcc Co (lower in r²SCAN than its usual form), fcc Pd (ferromagnetic in r²SCAN, unlike the real metal; the moments lower that metal by about 10 meV per Pd atom) and N₂ molecules.", "It has no gap, as the valence and conduction bands overlap, by at least 0.56 eV."]}, "run_times": {"relaxation_and_ground_state": ["The learned potential PET-OMat, first guess at the structure, which DFT may not use (5 atoms): 11 s on 4 vCPUs (AMD EPYC).", "r²SCAN single point, 19 runs: from 7 s (5 atoms, 72 k-points, spin-polarised) to 38 s (10 atoms, 192 k-points, spin-polarised, light settings) on 4 vCPUs (AMD EPYC), summing to 6.2 min.", "r²SCAN single point, 2 runs (spin-polarised): 18 s (10 atoms, 360 k-points) and 19 s (20 atoms, 96 k-points, light settings) on 16 vCPUs (AMD EPYC).", "r²SCAN relaxation, 4 runs (5 atoms, 350 k-points, spin-polarised): from 18 s (5 steps) to 27 s (6 steps) on 4 vCPUs (AMD EPYC), summing to 96 s.", "r²SCAN relaxation, 3 runs (spin-polarised): from 10 s (10 atoms, 192 k-points, 5 steps) to 17 s (10 atoms, 160 k-points, 5 steps) on 16 vCPUs (AMD EPYC), summing to 39 s.", "r²SCAN single point, 2 runs (5 atoms, 720 k-points, spin-polarised): 54 to 73 s each on 16 vCPUs (AMD EPYC).", "r²SCAN relaxation (5 atoms, 720 k-points, spin-polarised, 4 steps): 2.8 min on 16 vCPUs (AMD EPYC).", "r²SCAN single point with band energies, 3 runs (10 atoms, 360 k-points, spin-polarised): from 15 s (bands at 7 k-points) to 36 s (bands at 173 k-points) on 16 vCPUs (AMD EPYC), summing to 68 s.", "Together these used 2.5 vCPU-hours."]}}